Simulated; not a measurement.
{"formula": "ScMgZr2O", "space_group": "P4/mmm", "property": "optical response and colour of a metal", "method": {"name": "r²SCAN", "program": "dft", "known_error": "In our tests on 21 metals, its reflectance near 633 nm missed the measured one by 4 percentage points in the median, but by 19 to 28 in copper, TiN and AuAl₂, and in an earlier test by 38 in VN."}, "notes": ["The spectrum is that of independent particles, without local fields or spin–orbit coupling. The free electrons' damping isn't calculated, but taken as 0.1 eV. The transitions between bands are smeared by 0.1 eV, and their lifetimes, which would smooth peaks and dips, are left out.", "A reflectance is a flat surface's at normal incidence, and the colour is that of its mirror reflection in daylight. They and ε are means over polarisations. The film is free-standing and has that mean ε, and the sunlight is AM1.5G. The sphere is far smaller than the wavelength, and a value for a range is a mean over photon energy.", "The lowest plasmon is taken as the first energy at which ε₁ rises through zero with an ε₂ under 2, or under 5 if that zero is sharp. The strongest peak of energy loss can lie far higher. Over 8 eV ε₁ often grazes zero, so the plasmon can be many eV wide, and another zero could have counted. Its energy hasn't been tested against measurement."], "values": {"unscreened_plasma_energy_of_free_electrons_eV": 3.48, "least_unscreened_plasma_energy_over_polarisations_eV": 3.2, "polarisation_of_plasmon_and_onset": "along c", "lowest_plasmon_eV": 8.72, "interband_onset_eV": null, "reflectance_percent": {"450 nm": 49, "550 nm": 50, "633 nm": 50, "650 nm": 51}, "permittivity_at_633_nm": {"ε1": 1.1, "ε2": 17}, "interband_ε2": {"0.5 eV": 54, "0.75 eV": 31, "1 eV": 28, "1.25 eV": 25, "1.5 eV": 19, "2 eV": 17, "3 eV": 13, "5 eV": 7.8}, "colour_CIELAB": {"L*": 76, "a*": 1, "b*": 0, "C*": 1}, "sunlight_absorbed_by_an_opaque_piece_percent": 45, "daylight_through_a_10_nm_film_percent": 27, "width_of_hyperbolic_range_eV": 0.0, "absorption_of_a_small_sphere_in_water_um2_per_um3": {"400 to 700 nm": 17, "700 to 1350 nm": 6.4}, "mean_interband_ε2_from_800_to_2500_nm": 29}, "structure": {"cell": {"a": 4.541, "c": 4.374}, "sites": [["Sc", "1a", 0, 0, 0], ["Mg", "1c", 0.5, 0.5, 0], ["Zr", "2e", 0, 0.5, 0.5], ["O", "1b", 0, 0, 0.5]], "relaxed_in": "r²SCAN", "starting_structure": "a calculated one from the Alexandria database"}, "ground_state": {"method": "r²SCAN", "program": "dft", "energy_above_hull_meV_per_atom": 120, "magnetic_order": "none"}, "notes_on_the_results": {"notes": ["The free electrons' plasma energy is 3.48 eV (3.2 across c and 4.0 along c). The plasmon is given for light polarised along c, where the crystal conducts best. That polarisation's ε₁ first rises through zero at 0.93 eV, but with an ε₂ of 20 that is too damped to count as a plasmon. The lowest zero that is sharp, or has little loss, is the plasmon at 8.72 eV. By axis, the lowest plasmons are: 7.75 eV across c and none under 8 eV (a zero at 0.93 eV is too damped) along c.", "Up to 8 eV, the mean ε₂ of the transitions between bands has a local peak of 7.9 at 5.0 eV. For light polarised along c, the ε₂ of the transitions between bands is already over 1 at 0.3 eV, the lowest energy that is looked at, so no onset is given. A clear window, in which it stays under 1 just above the plasmon, is looked for only where the plasmon lies under 5 eV.", "At 633 nm, by axis, ε is −0.88 + 17i across c and 4.9 + 16i along c. Depending on the polarisation, it reflects 52% across c and 46% along c, a contrast of 6 points.", "Between 0.5 and 5 eV, a small sphere of it in water absorbs with its most prominent peak at 4.24 eV, where its cross-section for each volume is 76 μm² per μm³ and ε is −1.8 + 5.4i for the polarisation that absorbs most. The sphere's plasmon needs ε₁ near −3.5 and a small ε₂.", "From 1.34 eV to 2.78 eV, ε₁ is negative for one polarisation and positive for another, and that is the widest of several such stretches. But to count as hyperbolic it has to be larger in size than ε₂ in both, and no such range is 0.05 eV wide. Within that stretch it comes nearest at 1.48 eV, where ε is −2.5 + 20i across c and 2.3 + 18i along c."]}, "run_times": {"this_property": ["r²SCAN single point with independent-particle optics (5 atoms, 640 k-points, 320-point k-mesh for the optics, 70 bands, k·p interpolation between the k-points): 32 s on 4 vCPUs (AMD EPYC)."]}}